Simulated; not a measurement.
{"formula": "Ta11O2", "space_group": "P1", "property": "plasma frequency and Fermi velocity", "method": {"name": "r²SCAN", "program": "The DFT code and BoltzTraP2 26.3.1", "known_error": "In our tests on 28 metals, its plasma frequencies missed the measured ones by 13% in the median and were mostly too high, most of all in the magnets Fe and FeSn, at 1.7 and 2.6 times the measured."}, "notes": ["BoltzTraP2 interpolated the bands from 13191 irreducible k-points. The sums over the Fermi surface are at 300 K, without spin–orbit coupling. The plasma frequency is Drude's, unscreened. All electrons are taken to have one mean free path λ, which isn't calculated. Correlations that make electrons heavier are left out."], "values": {"plasma_frequency_eV": 2.26, "rms_fermi_velocity_1e5_m_per_s": 2.29, "resistivity_times_mean_free_path_1e-16_ohm_m2": 24.2, "lowest_plasma_frequency_eV": 1.61, "highest_plasma_frequency_eV": 2.63, "resistivity_times_mean_free_path_along_best_axis_1e-16_ohm_m2": 19.2, "resistivity_times_mean_free_path_along_worst_axis_1e-16_ohm_m2": 42.3}, "structure": {"cell": {"a": 7.454, "b": 7.456, "c": 8.122, "alpha": 103.32, "beta": 96.37, "gamma": 104.42}, "sites": [["Ta", "1a", 0, 0, 0], ["Ta", "1a", 0.0102, 0.6906, 0.4306], ["Ta", "1a", 0.0634, 0.3783, 0.9027], ["Ta", "1a", 0.1325, 0.0422, 0.3565], ["Ta", "1a", 0.1794, 0.7255, 0.8094], ["Ta", "1a", 0.2206, 0.4056, 0.2717], ["Ta", "1a", 0.2714, 0.0871, 0.7253], ["Ta", "1a", 0.3056, 0.7669, 0.1774], ["Ta", "1a", 0.382, 0.4449, 0.6489], ["Ta", "1a", 0.4277, 0.1137, 0.0898], ["Ta", "1a", 0.4437, 0.8193, 0.5393], ["Ta", "1a", 0.4899, 0.4946, 0.9978], ["Ta", "1a", 0.5231, 0.2009, 0.4351], ["Ta", "1a", 0.5913, 0.855, 0.9011], ["Ta", "1a", 0.6058, 0.5629, 0.3479], ["Ta", "1a", 0.6734, 0.2181, 0.8084], ["Ta", "1a", 0.7222, 0.9117, 0.2676], ["Ta", "1a", 0.772, 0.5832, 0.7219], ["Ta", "1a", 0.8136, 0.2788, 0.1783], ["Ta", "1a", 0.8761, 0.9366, 0.6488], ["Ta", "1a", 0.8936, 0.6396, 0.0814], ["Ta", "1a", 0.9781, 0.2948, 0.5575], ["O", "1a", 0.191, 0.5616, 0.537], ["O", "1a", 0.2452, 0.248, 0.0006], ["O", "1a", 0.7016, 0.0712, 0.5404], ["O", "1a", 0.7966, 0.4261, 0.4479]], "relaxed_in": "r²SCAN", "starting_structure": "a calculated one from the Alexandria database"}, "ground_state": {"method": "r²SCAN", "program": "dft", "energy_above_hull_meV_per_atom": 67, "magnetic_order": "none"}, "notes_on_the_results": {"notes": ["The plasma frequency is 2.63 eV at 11° from [110], 2.42 at 24° from the normal to the ab plane and 1.61 at 15° from [1−11], with a root mean square of 2.26. On their own k-mesh, these sums have 0.60 states per eV and atom at the Fermi level.", "The resistivity times λ is 19.2 × 10⁻¹⁶ Ω m² at 25° from the normal to the ac plane, 20.6 at 14° from [10−1] and 42.3 at 15° from [1−11], with a harmonic mean of 24.2."]}, "run_times": {"this_property": ["r²SCAN single point with band energies, 36 runs (26 atoms, 120 k-points): from 75 s (bands at 91 k-points) to 5.8 min (bands at 776 k-points) on 16 vCPUs (AMD EPYC), summing to 2.5 h.", "BoltzTraP2, band interpolation and Boltzmann transport, 4 runs (26 atoms, 12 bands): from 3 s (91 irreducible k-points) to 20 s (2,102 irreducible k-points) on 4 vCPUs (AMD EPYC), summing to 32 s.", "BoltzTraP2, band interpolation and Boltzmann transport, 2 runs (26 atoms, 12 bands): 86 s (6,266 irreducible k-points) and 9.5 min (13,191 irreducible k-points) on 32 vCPUs.", "Together these used 46 vCPU-hours."]}}